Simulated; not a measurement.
{"formula": "Cu2Sb", "space_group": "P4/nmm", "property": "relaxed structure and ground state", "method": {"name": "rVV10", "program": "VASP 6.6.1", "in_general": "The crystal is relaxed with density functional theory in VASP, a plane-wave PAW code, using rVV10, a nonlocal van der Waals functional, with spin. DFT starts from a learned potential's guess (PET-MAD or PET-OMat) where that lies near the starting structure, and from the starting structure too where the guess goes far. A few collinear magnetic orders are tried wherever a moment survives, and the relaxation keeps the starting symmetry unless such an order lowers it. All this is at 0 K, for perfectly ordered crystals, without zero-point energy, spin–orbit coupling or a Hubbard U. VASP gives the energies, forces and stresses, and our own optimiser moves the atoms and the cell, with the stress corrected for the finite cutoff."}, "structure": {"origin_choice": 2, "cell": {"a": 4.069, "c": 6.205}, "sites": [["Cu", "2a", 0.75, 0.25, 0], ["Cu", "2c", 0.25, 0.25, 0.261], ["Sb", "2c", 0.25, 0.25, 0.6983]], "relaxed_in": "rVV10", "starting_structure": "a measured one from the Crystallography Open Database", "before_relaxation": {"space_group": "P4/nmm", "origin_choice": 2, "cell": {"a": 4.001, "c": 6.104}, "sites": [["Cu", "2a", 0.75, 0.25, 0], ["Cu", "2c", 0.25, 0.25, 0.27], ["Sb", "2c", 0.25, 0.25, 0.7]]}}, "values": {"volume_Å3_per_atom": 17.12, "density_g_per_cm3": 8.05, "formation_energy_eV_per_atom": 0.068, "band_gap_eV": 0.0, "magnetic_order": "none"}, "measured": ["Measured at an unlisted temperature: a = 4.001 Å and c = 6.104 Å (Zeitschrift für Kristallographie 171, 23, 1985; COD 9008317). The relaxed volume is 5.1% larger. In the measured cell, the relaxed fractional coordinates put every atom within 0.06 Å of its measured place."], "notes_on_the_results": {"notes": ["Relaxed Cu₂Sb: space group P4/nmm, 6 atoms in the primitive cell, 17.12 Å³ per atom, 8.05 g/cm³", "Neighbours: Cu1 has 8 Cu (4 at 2.60 and 4 at 2.88 Å) and 4 Sb at 2.76 Å [cuboctahedron]. Cu2 has 4 Cu at 2.60 Å and 5 Sb (1 at 2.71 and 4 at 2.89 Å). Sb has 9 Cu (1 at 2.71, 4 at 2.76 and 4 at 2.89 Å). The shortest Sb–Sb distance is 3.79 Å.", "Formation energy: 0.068 eV per atom, from fcc Cu (space group Fm-3m) and rhombohedral Sb (space group R-3m).", "Magnetism: no moments. No lower state came from starting with parallel spins.", "Band gap (rVV10): none, so it is a metal. The density of states at the Fermi level, averaged over about 0.1 eV, is 0.33 per eV per atom."]}, "run_times": {"this_calculation": ["VASP, rVV10 single point, 4 runs (6 atoms): from 29 s (216 k-points, light settings) to 57 s (490 k-points) on 16 vCPUs, summing to 2.8 min.", "The learned potential PET-OMat, finite-difference Hessian to precondition DFT's relaxation, 2 runs (6 atoms): 9 to 12 s each on 4 vCPUs (AMD EPYC).", "VASP, rVV10 relaxation, 2 runs (6 atoms): 1.9 min (490 k-points, 3 steps) and 2.1 min (192 k-points, 4 steps) on 16 vCPUs.", "VASP, rVV10 single point with band energies (6 atoms, 490 k-points, bands at 123 k-points): 85 s on 16 vCPUs (AMD EPYC).", "Together these used 2.2 vCPU-hours."]}}